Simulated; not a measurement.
{"formula": "TbVO3", "space_group": "P2_1/c", "property": "relaxed structure and formation energy", "method": {"name": "r²SCAN+U (U = 1 eV on V)", "program": "our DFT code", "known_error": "On oxides and halides with a U in our tests, it missed measured formation enthalpies by 0.03 eV per atom and volumes by 1% on average. Its competing phases and elements may have used any of our builds. Put on one zero, their energies agreed within 0.13 meV per atom in nine of ten, but about one magnetic run in fifty ended in another state."}, "notes": ["A learned potential took the relaxation's first steps, and DFT finished it. No distortion of lower symmetry was looked for, except any that an order of spins or orbitals brings, so the crystal may be unstable against one.", "The hull is built from a list of measured and predicted phases of these elements, in the same method. Most of those were relaxed by a learned potential and then loosely by DFT, which in a few left the potential's cell as it was.", "The energies of the metals with a U, and of O₂, F₂ and Cl₂, each have a shift that is fitted to measured formation enthalpies.", "A label such as V1 counts that element's sites, in the structure's order.", "Our list of phases has no other structure of this formula, so none was compared.", "Tb is calculated as trivalent, with its 4f electrons held in the core, so their moment and levels are left out. Its PAW file is pslibrary's, regenerated with an added f projector that was set by agreement with VASP.", "In our tests on oxides, the gap in r²SCAN with a U missed measured ones by 0.5 eV on average, and was about as often too wide as too narrow.", "r²SCAN+U can choose the wrong magnetic order, or give one to a crystal that really has none.", "With a U, an order of the d orbitals can distort a crystal far more than it really does."], "caution": "Some of these results are doubtful; see the notes after them.", "structure": {"cell": {"a": 7.536, "b": 5.295, "c": 5.662, "beta": 90.1}, "sites": [["Tb", "4e", 0.25, 0.0213, 0.4297], ["V", "2a", 0, 0, 0], ["V", "2b", 0.5, 0, 0], ["O", "4e", 0.0548, 0.1965, 0.6909], ["O", "4e", 0.2502, 0.6088, 0.5365], ["O", "4e", 0.4431, 0.1864, 0.7024]], "relaxed_in": "r²SCAN+U (U = 1 eV on V)", "before_relaxation": {"source": "a calculated one from the Materials Project", "space_group": "Pnma", "cell": {"a": 5.676, "b": 7.563, "c": 5.275}, "sites": [["Tb", "4c", 0.0696, 0.25, 0.4808], ["V", "4a", 0, 0, 0], ["O", "4c", 0.4583, 0.25, 0.6116], ["O", "8d", 0.1911, 0.5556, 0.6957]]}}, "values": {"formation_energy_eV_per_atom": -3.303, "energy_above_hull_meV_per_atom": 0, "band_gap_eV": 1.35, "gap_is_direct": false, "least_direct_gap_eV": 1.37, "density_g_per_cm3": 7.58, "volume_Å3_per_atom": 11.3, "magnetic_order_without_4f_moments": "antiferromagnetic", "kind_of_order_is_decided_in_this_method": true, "net_moment_without_4f_moments_μB_per_formula_unit": 0.0, "dimensions_of_bonding": 3, "is_polar": false, "nearest_neighbours_Å": {"V–O": 1.98, "Tb–O": 2.27}, "neighbours": {"Tb": "8 O at 2.27 to 2.67 Å [1 more O at 3.17 Å]", "V1": "6 O (4 at 1.98 and 2 at 2.08 Å) [VO₆ octahedron]", "V2": "6 O (2 at 1.98, 2 at 2.00 and 2 at 2.06 Å) [VO₆ octahedron]", "O1": "2 V at 1.98 and 2.08 Å and 3 Tb (1 at 2.29, 1 at 2.49 and 1 at 2.66 Å)", "O2": "2 V at 1.98 Å (144° apart) and 2 Tb at 2.27 and 2.33 Å", "O3": "2 V at 2.00 and 2.06 Å (145° apart) and 3 Tb (1 at 2.29, 1 at 2.49 and 1 at 2.67 Å)"}, "shortest_distances_of_other_pairs_Å": {"Tb–V": 3.08, "Tb–Tb": 3.73, "V–V": 3.77}, "lowest_mixture_of_other_formulas": [{"formula": "Tb2O3", "space_group": "Ia-3", "share_of_atoms": 0.5, "formation_energy_eV_per_atom": -3.953, "structure_is_from": "the Materials Project"}, {"formula": "V2O3", "space_group": "C2/c", "share_of_atoms": 0.5, "formation_energy_eV_per_atom": -2.517, "structure_is_from": "the Materials Project"}], "energy_above_that_mixture_meV_per_atom": -68}, "notes_on_the_results": {"notes": ["The crystal's structure is within 0.1 Å of space group Pnma.", "The crystal's relaxation began in space group Pnma with 20 atoms in the primitive cell, and didn't keep that symmetry.", "The formation energy is relative to hcp Tb (with weak ferromagnetic 5d moments in r²SCAN+U; another order or stacking of that metal may lie slightly lower), V's fitted energy and O₂'s fitted energy.", "Formation energies here have false steps from one lanthanide to the next. In our tests against measurement, and relative to La₂O₃, the sesquioxides in plain r²SCAN are bound too weakly by 0.4 eV for each Pr, 0.25 for Nd and 0.1 for Sm, and too strongly for Tb to Tm. The steps are smaller in alloys. The energy above the hull mostly cancels these steps. These calculations overstate the lanthanides' contraction. In our r²SCAN tests against measured cells, insulators' volumes were typically 2% too large with Pr or Nd and 1 to 2% too small with Dy to Tm, against 0.5% too large with Y, La or Lu. Tb's filled 4f level can really lie above the anions' bands, and narrow the gap greatly. Tb₂O₃'s measured optical gap is 3.8 eV (quoted by Gillen et al., arXiv:1208.0503), while in our test HSE06 gave 5.1 with Tb's 4f shell frozen.", "Occupations of the d shells' natural orbitals, out of 1 for each spin, with U = 1 eV on V: V2, majority 0.97, 0.96, 0.28, 0.22, 0.15 and minority 0.23, 0.20, 0.11, 0.09, 0.08; V1, majority 0.98, 0.96, 0.28, 0.21, 0.16 and minority 0.23, 0.20, 0.12, 0.09, 0.07.", "The electrons with a U may settle in several states, and this is the lowest that a search found in this cell. The orbitals with a U have less symmetry than the starting structure, and the atoms were free to follow.", "The band gap is indirect, from the zone-boundary point k = (0, 0, 0.5) to the zone-boundary point k = (0, 0.5, 0.5). The least direct gap lies at the zone-boundary point k = (0, 0.5, 0.5). Here k is in the reciprocal axes of the conventional cell."]}, "run_times": {"relaxation_and_ground_state": ["The learned potential PET-OMat, first guess at the structure, which DFT may not use (20 atoms): 9 s on 4 vCPUs (AMD EPYC).", "Our DFT code, r²SCAN+U single point, 16 runs: from 7 s (20 atoms, 24 k-points, spin-polarised, light settings) to 11 min (40 atoms, 96 k-points, spin-polarised) on 4 vCPUs, summing to 36 min.", "Our DFT code, r²SCAN+U single point, 29 runs (spin-polarised): from 12 s (20 atoms, 24 k-points, light settings) to 2.0 min (40 atoms, 48 k-points, light settings) on 16 vCPUs, summing to 22 min.", "Our DFT code, r²SCAN+U search for the lowest filling of the orbitals, 2 runs (20 atoms, 18 k-points, spin-polarised, light settings): 37 s to 5.7 min each on 4 vCPUs.", "Our DFT code, r²SCAN+U search for the lowest filling of the orbitals, 2 runs (20 atoms, 12 k-points, spin-polarised, light settings): 4 to 53 s each on 16 vCPUs (Intel Xeon).", "Our DFT code, r²SCAN+U relaxation, 18 runs (spin-polarised): from 30 s (20 atoms, 160 k-points, 2 steps) to 87 s (20 atoms, 90 k-points, 9 steps) on 16 vCPUs, summing to 16 min.", "Our DFT code, r²SCAN+U relaxation, 3 runs (spin-polarised, 5 steps): from 3.3 min (20 atoms, 54 k-points) to 4.3 min (40 atoms, 24 k-points) on 4 vCPUs, summing to 11 min.", "Our DFT code, r²SCAN+U single point with band energies, 2 runs (20 atoms, 160 k-points, spin-polarised): 45 s (bands at 59 k-points) and 90 s (bands at 154 k-points) on 16 vCPUs (Intel Xeon).", "Together these used 14 vCPU-hours."]}}